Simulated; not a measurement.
{"series": "the reactions of one O vacancy (at O193, a vacancy of O) in a stack of amorphous HfO₂ on amorphous InGaZn₄O₇, by the reagent", "what_changes": "the reagent", "about": "These values are gathered from the members' own records, and the series may have further members that aren't given here. A pair of members is compared in the methods that have both. The methods disagree on it if two put it in opposite orders, each by more than any stated margin, and it's otherwise too close to tell if one is within that margin. Signs are counted likewise. A percentage is null where the mean size is within the margin. Agreement between methods doesn't show that they're right.", "quantities": [{"quantity": "the barrier from the start, in eV", "methods_and_checks": [{"for": ["H that leaves", "a proton that strips its H"], "about": "Plane-wave PAW DFT, with waves that fade out about a cutoff of 510 eV and end at 561, the one k-point (¼, ¼, ¼) and 0.01 eV of Gaussian smearing. A learned potential proposed each route, and r²SCAN and HSE06 each relaxed its ends and its elastic band, unless a member's note says otherwise. The other hybrids are single points on HSE06's path, and the other functionals on r²SCAN's. Each member has its own lowest route, so the partner atoms can differ, as well as what the series changes. A route has a start and an end. Each is this route's own local minimum, with the reactants or the products side by side, and their lowest form can lie well under it. Against 10 measured activation energies of H₂'s reaction with dangling bonds and of the H's loss, with zero-point terms, HSE06 was 0.35 eV off on average (16% of their size). That missed our marks, but beat predicting no change between like cases. The others' mean misses were: HISS 0.36 eV (17%), r²SCAN 0.39 eV (18%). At the Si and Ge of a channel, its barriers counted from H₂ in the gas were on average 0.33 eV too low (21%), and its energies to free an H atom 0.48 eV too high (18%). Some of the measured barriers count from H₂ dissolved in the oxide, which could move that first error by 0.1 eV (6%) either way. Those are all in Si, SiGe, SiC or SiO₂, and no other material's, passivant's or step's energy was checked."}, {"for": ["H₂"], "about": "Plane-wave PAW DFT, with waves that fade out about a cutoff of 510 eV and end at 561, the one k-point (¼, ¼, ¼) and 0.01 eV of Gaussian smearing. A learned potential proposed each route, and r²SCAN and HSE06 each relaxed its ends and its elastic band, unless a member's note says otherwise. The other hybrids are single points on HSE06's path, and the other functionals on r²SCAN's. Each member has its own lowest route, so the partner atoms can differ, as well as what the series changes. A route has a start and an end. Each is this route's own local minimum, with the reactants or the products side by side, and their lowest form can lie well under it. A site alone was relaxed once from the clean stack's structure, with no search for lower forms. Against 10 measured activation energies of H₂'s reaction with dangling bonds and of the H's loss, with zero-point terms, HSE06 was 0.35 eV off on average (16% of their size). That missed our marks, but beat predicting no change between like cases. The others' mean misses were: HISS 0.36 eV (17%), r²SCAN 0.39 eV (18%). At the Si and Ge of a channel, its barriers counted from H₂ in the gas were on average 0.33 eV too low (21%), and its energies to free an H atom 0.48 eV too high (18%). Some of the measured barriers count from H₂ dissolved in the oxide, which could move that first error by 0.1 eV (6%) either way. Those are all in Si, SiGe, SiC or SiO₂, and no other material's, passivant's or step's energy was checked."}], "members": [{"member": "H that leaves", "note": "The step is H in the O vacancy → the vacancy + H on a nearby anion, in a cell of charge +1. In HSE06 and r²SCAN the program warned that an end may lie above its minimum, which would make the barrier from it too low. In HSE06 and r²SCAN an atom over 5 Å away moves by over 0.4 Å between the ends, so the energies may include a change in the stack itself. In HSE06 the path passes a well of at least 0.26 eV, so it is more than one step, and only one of its tops was climbed. In r²SCAN the path passes a well of at least 0.21 eV, so it is more than one step, and only one of its tops was climbed. The two paths differ in whether Zn30–O263 and Hf183–O197 change, so some of the functionals' spread may come from that.", "HSE06": 1.05, "HISS": 1.3, "r²SCAN": 0.93}, {"member": "H₂", "note": "The step is the O vacancy + H₂ → 2 H on its cations. In r²SCAN another route's start, with the reactants placed otherwise, lies 0.64 eV under this one's, so the barrier from there is that much higher. The two paths differ in whether Zn42–O188, O94–Hf178 and Hf180–O214 change, so some of the functionals' spread may come from that.", "HSE06": 0.5, "HISS": 0.56, "r²SCAN": 0.43, "r²SCAN+rVV10": 0.42, "RPBE": 0.4}, {"member": "a proton that strips its H", "note": "The step is H in the O vacancy + H on a nearby anion → the vacancy + H₂, in a cell of charge +2. In r²SCAN another route's start, with the reactants placed otherwise, lies 0.18 eV under this one's, so the barrier from there is that much higher.", "HSE06": 0.83, "HISS": 0.95, "r²SCAN": 0.7}], "agreement": {"margin": 0.05, "all methods": {"on_each_member's_sign": {"agree": 3, "disagree": 0}, "on_each_pair's_order": {"agree": 3, "disagree": 0}}, "HISS against HSE06": {"on_each_member's_sign": {"agree": 3, "disagree": 0}, "on_each_pair's_order": {"agree": 3, "disagree": 0}, "mean_difference": 0.143, "mean_absolute_difference_as_percent_of_the_mean_size": 18.1, "mean_absolute_difference_in_changes_between_members_as_percent_of_their_mean_size": 34.5}, "r²SCAN against HSE06": {"on_each_member's_sign": {"agree": 3, "disagree": 0}, "on_each_pair's_order": {"agree": 3, "disagree": 0}, "mean_difference": -0.107, "mean_absolute_difference_as_percent_of_the_mean_size": 13.4, "mean_absolute_difference_in_changes_between_members_as_percent_of_their_mean_size": 10.9}}}, {"quantity": "the reverse barrier, in eV", "methods_and_checks": [{"for": ["H that leaves", "a proton that strips its H"], "about": "Plane-wave PAW DFT, with waves that fade out about a cutoff of 510 eV and end at 561, the one k-point (¼, ¼, ¼) and 0.01 eV of Gaussian smearing. A learned potential proposed each route, and r²SCAN and HSE06 each relaxed its ends and its elastic band, unless a member's note says otherwise. The other hybrids are single points on HSE06's path, and the other functionals on r²SCAN's. Each member has its own lowest route, so the partner atoms can differ, as well as what the series changes. A route has a start and an end. Each is this route's own local minimum, with the reactants or the products side by side, and their lowest form can lie well under it. Against 10 measured activation energies of H₂'s reaction with dangling bonds and of the H's loss, with zero-point terms, HSE06 was 0.35 eV off on average (16% of their size). That missed our marks, but beat predicting no change between like cases. The others' mean misses were: HISS 0.36 eV (17%), r²SCAN 0.39 eV (18%). At the Si and Ge of a channel, its barriers counted from H₂ in the gas were on average 0.33 eV too low (21%), and its energies to free an H atom 0.48 eV too high (18%). Some of the measured barriers count from H₂ dissolved in the oxide, which could move that first error by 0.1 eV (6%) either way. Those are all in Si, SiGe, SiC or SiO₂, and no other material's, passivant's or step's energy was checked."}, {"for": ["H₂"], "about": "Plane-wave PAW DFT, with waves that fade out about a cutoff of 510 eV and end at 561, the one k-point (¼, ¼, ¼) and 0.01 eV of Gaussian smearing. A learned potential proposed each route, and r²SCAN and HSE06 each relaxed its ends and its elastic band, unless a member's note says otherwise. The other hybrids are single points on HSE06's path, and the other functionals on r²SCAN's. Each member has its own lowest route, so the partner atoms can differ, as well as what the series changes. A route has a start and an end. Each is this route's own local minimum, with the reactants or the products side by side, and their lowest form can lie well under it. A site alone was relaxed once from the clean stack's structure, with no search for lower forms. Against 10 measured activation energies of H₂'s reaction with dangling bonds and of the H's loss, with zero-point terms, HSE06 was 0.35 eV off on average (16% of their size). That missed our marks, but beat predicting no change between like cases. The others' mean misses were: HISS 0.36 eV (17%), r²SCAN 0.39 eV (18%). At the Si and Ge of a channel, its barriers counted from H₂ in the gas were on average 0.33 eV too low (21%), and its energies to free an H atom 0.48 eV too high (18%). Some of the measured barriers count from H₂ dissolved in the oxide, which could move that first error by 0.1 eV (6%) either way. Those are all in Si, SiGe, SiC or SiO₂, and no other material's, passivant's or step's energy was checked."}], "members": [{"member": "H that leaves", "note": "The step is H in the O vacancy → the vacancy + H on a nearby anion, in a cell of charge +1. In HSE06 and r²SCAN the program warned that an end may lie above its minimum, which would make the barrier from it too low. In HSE06 and r²SCAN an atom over 5 Å away moves by over 0.4 Å between the ends, so the energies may include a change in the stack itself. In HSE06 the path passes a well of at least 0.26 eV, so it is more than one step, and only one of its tops was climbed. In r²SCAN the path passes a well of at least 0.21 eV, so it is more than one step, and only one of its tops was climbed. The two paths differ in whether Zn30–O263 and Hf183–O197 change, so some of the functionals' spread may come from that.", "HSE06": 0.76, "HISS": 0.78, "r²SCAN": 0.64}, {"member": "H₂", "note": "The step is the O vacancy + H₂ → 2 H on its cations. In r²SCAN another route's start, with the reactants placed otherwise, lies 0.64 eV under this one's, so the barrier from there is that much higher. The two paths differ in whether Zn42–O188, O94–Hf178 and Hf180–O214 change, so some of the functionals' spread may come from that.", "HSE06": 1.53, "HISS": 1.75, "r²SCAN": 1.42, "r²SCAN+rVV10": 1.41, "RPBE": 1.18}, {"member": "a proton that strips its H", "note": "The step is H in the O vacancy + H on a nearby anion → the vacancy + H₂, in a cell of charge +2. In r²SCAN another route's start, with the reactants placed otherwise, lies 0.18 eV under this one's, so the barrier from there is that much higher.", "HSE06": 0.09, "HISS": 0.13, "r²SCAN": 0.09}], "agreement": {"margin": 0.05, "all methods": {"on_each_member's_sign": {"agree": 3, "disagree": 0}, "on_each_pair's_order": {"agree": 3, "disagree": 0}}, "HISS against HSE06": {"on_each_member's_sign": {"agree": 3, "disagree": 0}, "on_each_pair's_order": {"agree": 3, "disagree": 0}, "mean_difference": 0.0933, "mean_absolute_difference_as_percent_of_the_mean_size": 11.8, "mean_absolute_difference_in_changes_between_members_as_percent_of_their_mean_size": 13.9}, "r²SCAN against HSE06": {"on_each_member's_sign": {"agree": 3, "disagree": 0}, "on_each_pair's_order": {"agree": 3, "disagree": 0}, "mean_difference": -0.0767, "mean_absolute_difference_as_percent_of_the_mean_size": 9.7, "mean_absolute_difference_in_changes_between_members_as_percent_of_their_mean_size": 8.3}}}, {"quantity": "the reaction energy, in eV", "methods_and_checks": [{"for": ["H that leaves", "a proton that strips its H"], "about": "Plane-wave PAW DFT, with waves that fade out about a cutoff of 510 eV and end at 561, the one k-point (¼, ¼, ¼) and 0.01 eV of Gaussian smearing. A learned potential proposed each route, and r²SCAN and HSE06 each relaxed its ends and its elastic band, unless a member's note says otherwise. The other hybrids are single points on HSE06's path, and the other functionals on r²SCAN's. Each member has its own lowest route, so the partner atoms can differ, as well as what the series changes. A route has a start and an end. Each is this route's own local minimum, with the reactants or the products side by side, and their lowest form can lie well under it. Against 10 measured activation energies of H₂'s reaction with dangling bonds and of the H's loss, with zero-point terms, HSE06 was 0.35 eV off on average (16% of their size). That missed our marks, but beat predicting no change between like cases. The others' mean misses were: HISS 0.36 eV (17%), r²SCAN 0.39 eV (18%). At the Si and Ge of a channel, its barriers counted from H₂ in the gas were on average 0.33 eV too low (21%), and its energies to free an H atom 0.48 eV too high (18%). Some of the measured barriers count from H₂ dissolved in the oxide, which could move that first error by 0.1 eV (6%) either way. Those are all in Si, SiGe, SiC or SiO₂, and no other material's, passivant's or step's energy was checked."}, {"for": ["H₂"], "about": "Plane-wave PAW DFT, with waves that fade out about a cutoff of 510 eV and end at 561, the one k-point (¼, ¼, ¼) and 0.01 eV of Gaussian smearing. A learned potential proposed each route, and r²SCAN and HSE06 each relaxed its ends and its elastic band, unless a member's note says otherwise. The other hybrids are single points on HSE06's path, and the other functionals on r²SCAN's. Each member has its own lowest route, so the partner atoms can differ, as well as what the series changes. A route has a start and an end. Each is this route's own local minimum, with the reactants or the products side by side, and their lowest form can lie well under it. A site alone was relaxed once from the clean stack's structure, with no search for lower forms. Against 10 measured activation energies of H₂'s reaction with dangling bonds and of the H's loss, with zero-point terms, HSE06 was 0.35 eV off on average (16% of their size). That missed our marks, but beat predicting no change between like cases. The others' mean misses were: HISS 0.36 eV (17%), r²SCAN 0.39 eV (18%). At the Si and Ge of a channel, its barriers counted from H₂ in the gas were on average 0.33 eV too low (21%), and its energies to free an H atom 0.48 eV too high (18%). Some of the measured barriers count from H₂ dissolved in the oxide, which could move that first error by 0.1 eV (6%) either way. Those are all in Si, SiGe, SiC or SiO₂, and no other material's, passivant's or step's energy was checked."}], "members": [{"member": "H that leaves", "note": "The step is H in the O vacancy → the vacancy + H on a nearby anion, in a cell of charge +1. In HSE06 and r²SCAN the program warned that an end may lie above its minimum, which would make the barrier from it too low. In HSE06 and r²SCAN an atom over 5 Å away moves by over 0.4 Å between the ends, so the energies may include a change in the stack itself. In HSE06 the path passes a well of at least 0.26 eV, so it is more than one step, and only one of its tops was climbed. In r²SCAN the path passes a well of at least 0.21 eV, so it is more than one step, and only one of its tops was climbed. The two paths differ in whether Zn30–O263 and Hf183–O197 change, so some of the functionals' spread may come from that.", "HSE06": 0.28, "HISS": 0.52, "r²SCAN": 0.28}, {"member": "H₂", "note": "The step is the O vacancy + H₂ → 2 H on its cations. In r²SCAN another route's start, with the reactants placed otherwise, lies 0.64 eV under this one's, so the barrier from there is that much higher. The two paths differ in whether Zn42–O188, O94–Hf178 and Hf180–O214 change, so some of the functionals' spread may come from that.", "HSE06": -1.04, "HISS": -1.19, "r²SCAN": -1.0, "r²SCAN+rVV10": -0.98, "RPBE": -0.77}, {"member": "a proton that strips its H", "note": "The step is H in the O vacancy + H on a nearby anion → the vacancy + H₂, in a cell of charge +2. In r²SCAN another route's start, with the reactants placed otherwise, lies 0.18 eV under this one's, so the barrier from there is that much higher.", "HSE06": 0.74, "HISS": 0.82, "r²SCAN": 0.61}], "agreement": {"margin": 0.05, "all methods": {"on_each_member's_sign": {"agree": 3, "disagree": 0}, "on_each_pair's_order": {"agree": 3, "disagree": 0}}, "HISS against HSE06": {"on_each_member's_sign": {"agree": 3, "disagree": 0}, "on_each_pair's_order": {"agree": 3, "disagree": 0}, "mean_difference": 0.0567, "mean_absolute_difference_as_percent_of_the_mean_size": 22.8, "mean_absolute_difference_in_changes_between_members_as_percent_of_their_mean_size": 21.9}, "r²SCAN against HSE06": {"on_each_member's_sign": {"agree": 3, "disagree": 0}, "on_each_pair's_order": {"agree": 3, "disagree": 0}, "mean_difference": -0.03, "mean_absolute_difference_as_percent_of_the_mean_size": 8.3, "mean_absolute_difference_in_changes_between_members_as_percent_of_their_mean_size": 9.6}}}]}